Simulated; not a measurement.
{"formula": "MgNi8", "space_group": "I4/mmm", "property": "optical response and colour of a metal", "method": {"name": "r²SCAN", "program": "dft", "known_error": "In our tests on 21 metals, its reflectance near 633 nm missed the measured one by 4 percentage points in the median, but by 19 to 28 in copper, TiN and AuAl₂, and in an earlier test by 38 in VN."}, "notes": ["The spectrum is that of independent particles, without local fields or spin–orbit coupling. The free electrons' damping isn't calculated, but taken as 0.1 eV. The transitions between bands are smeared by 0.1 eV, and their lifetimes, which would smooth peaks and dips, are left out.", "A reflectance is a flat surface's at normal incidence, and the colour is that of its mirror reflection in daylight. They and ε are means over polarisations. The film is free-standing and has that mean ε, and the sunlight is AM1.5G. The sphere is far smaller than the wavelength, and a value for a range is a mean over photon energy.", "These are the figures of the magnetic order that is given, and can change much with that order. The plasma energy and colour can be far off if the moments are false.", "The lowest plasmon is taken as the first energy at which ε₁ rises through zero with an ε₂ under 2, or under 5 if that zero is sharp. The strongest peak of energy loss can lie far higher. Over 8 eV ε₁ often grazes zero, so the plasmon can be many eV wide, and another zero could have counted. Its energy hasn't been tested against measurement.", "The remaining notes are on the crystal's structure and ground state.", "r²SCAN can give a metal moments that are too large, or that the real one lacks, and can choose the wrong order."], "values": {"unscreened_plasma_energy_of_free_electrons_eV": 5.21, "polarisation_of_plasmon_and_onset": "none, as they are those of the mean ε", "lowest_plasmon_eV": 10.76, "interband_onset_eV": null, "reflectance_percent": {"450 nm": 62, "550 nm": 66, "633 nm": 68, "650 nm": 68}, "permittivity_at_633_nm": {"ε1": -12, "ε2": 21}, "interband_ε2": {"0.5 eV": 100, "0.75 eV": 43, "1 eV": 39, "1.25 eV": 34, "1.5 eV": 29, "2 eV": 20, "3 eV": 10, "5 eV": 6.4}, "plasmonic_quality_−ε1/ε2_at_633_nm": 0.6, "colour_CIELAB": {"L*": 85, "a*": 0, "b*": 3, "C*": 3}, "sunlight_absorbed_by_an_opaque_piece_percent": 30, "daylight_through_a_10_nm_film_percent": 22, "width_of_hyperbolic_range_eV": 0.0, "absorption_of_a_small_sphere_in_water_um2_per_um3": {"400 to 700 nm": 16, "700 to 1350 nm": 3.8}, "mean_interband_ε2_from_800_to_2500_nm": 43}, "structure": {"cell": {"a": 7.508, "c": 3.527}, "sites": [["Mg", "2a", 0, 0, 0], ["Ni", "8h", 0.3272, 0.3272, 0], ["Ni", "8i", 0.3378, 0, 0]], "relaxed_in": "r²SCAN", "starting_structure": "a calculated one from the Alexandria database"}, "ground_state": {"method": "r²SCAN", "program": "dft", "energy_above_hull_meV_per_atom": 60, "magnetic_order": "ferromagnetic"}, "notes_on_the_results": {"notes": ["The mean ε₁ first rises through zero at 4.65 eV, but with an ε₂ of 4.9 that is too damped to count as a plasmon. With such a loss a zero counts only if its width is under a fifth of its energy, and this one's width is 1.76 eV. The lowest zero that is sharp, or has little loss, is the plasmon at 10.76 eV.", "Up to 8 eV, the mean ε₂ of the transitions between bands has a local peak of 9.6 at 5.5 eV. It is already over 1 at 0.3 eV, the lowest energy that is looked at, so no onset is given. A clear window, in which it stays under 1 just above the plasmon, is looked for only where the plasmon lies under 5 eV.", "At 633 nm, depending on the polarisation, it reflects 66% across c and 71% along c, a contrast of 5 points.", "Between 0.5 and 5 eV, a small sphere of it in water absorbs with its most prominent peak at 4.24 eV, where its cross-section for each volume is 86 μm² per μm³ and ε is −2.2 + 4.7i. The sphere's plasmon needs ε₁ near −3.5 and a small ε₂."]}, "run_times": {"this_property": ["r²SCAN single point with independent-particle optics (9 atoms, 1,029 k-points, 155 bands, k·p interpolation between the k-points, spin-polarised): 4.5 min on 4 vCPUs (AMD EPYC)."]}}